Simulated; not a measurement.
{"formula": "Ca12Pd6Bi", "space_group": "Im-3", "property": "optical response and colour of a metal", "method": {"name": "r²SCAN", "program": "dft", "known_error": "In our tests on 21 metals, its reflectance near 633 nm missed the measured one by 4 percentage points in the median, but by 19 to 28 in copper, TiN and AuAl₂, and in an earlier test by 38 in VN."}, "notes": ["The spectrum is that of independent particles, without local fields or spin–orbit coupling. The free electrons' damping isn't calculated, but taken as 0.1 eV. The transitions between bands are smeared by 0.1 eV, and their lifetimes, which would smooth peaks and dips, are left out.", "A reflectance is a flat surface's at normal incidence, and the colour is that of its mirror reflection in daylight. They and ε are means over polarisations. The film is free-standing and has that mean ε, and the sunlight is AM1.5G. The sphere is far smaller than the wavelength, and a value for a range is a mean over photon energy. The dip is the lowest clear local minimum from 390 to 750 nm, and its place is only rough.", "The lowest plasmon is taken as the first energy at which ε₁ rises through zero with an ε₂ under 2, or under 5 if that zero is sharp. The strongest peak of energy loss can lie far higher. Over 8 eV ε₁ often grazes zero, so the plasmon can be many eV wide, and another zero could have counted. Its energy hasn't been tested against measurement."], "structure": {"cell": {"a": 10.298}, "sites": [["Ca", "24g", 0, 0.1821, 0.3069], ["Pd", "12e", 0.1288, 0, 0.5], ["Bi", "2a", 0, 0, 0]], "relaxed_in": "r²SCAN", "starting_structure": "a calculated one from the Alexandria database"}, "values": {"unscreened_plasma_energy_of_free_electrons_eV": 2.03, "lowest_plasmon_eV": 10.05, "interband_onset_eV": null, "reflectance_percent": {"450 nm": 48, "550 nm": 49, "633 nm": 42, "650 nm": 43}, "permittivity_at_633_nm": {"ε1": -0.43, "ε2": 9.5}, "dip_in_reflectance": {"wavelength_nm": 610, "reflectance_percent": 42}, "interband_ε2": {"0.5 eV": 67, "0.75 eV": 50, "1 eV": 28, "1.25 eV": 17, "1.5 eV": 14, "2 eV": 9.7, "3 eV": 5.9, "5 eV": 3.8}, "plasmonic_quality_−ε1/ε2_at_633_nm": 0.05, "colour_CIELAB": {"L*": 74, "a*": -7, "b*": -1, "C*": 7}, "sunlight_absorbed_by_an_opaque_piece_percent": 45, "daylight_through_a_10_nm_film_percent": 37, "absorption_of_a_small_sphere_in_water_um2_per_um3": {"400 to 700 nm": 31, "700 to 1350 nm": 9.0}, "mean_interband_ε2_from_800_to_2500_nm": 32}, "ground_state": {"method": "r²SCAN", "program": "dft", "energy_above_hull_meV_per_atom": 82, "magnetic_order": "none"}, "notes_on_the_results": {"notes": ["The mean ε₁ first rises through zero at 0.27 eV, but with an ε₂ of 106 that is too damped to count as a plasmon. The lowest zero that is sharp, or has little loss, is the plasmon at 10.05 eV.", "Up to 8 eV, the mean ε₂ of the transitions between bands has a local peak of 13 at 2.2 eV. It is already over 1 at 0.3 eV, the lowest energy that is looked at, so no onset is given. A clear window, in which it stays under 1 just above the plasmon, is looked for only where the plasmon lies under 5 eV.", "Between 0.5 and 5 eV, a small sphere of it in water absorbs with its most prominent peak at 1.83 eV, where its cross-section for each volume is 22 μm² per μm³ and ε is −2.4 + 8.9i. By 5 eV that cross-section has risen further, to 109. The sphere's plasmon needs ε₁ near −3.5 and a small ε₂."]}, "run_times": {"this_property": ["r²SCAN single point with independent-particle optics (19 atoms, 5×5×5 k-mesh, 361 bands, k·p interpolation between the k-points): 4.5 min on 4 vCPUs (Intel Xeon)."]}}